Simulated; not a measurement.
{"series": "dissociative adsorption, as the face changes (reaction: Sb(CH₃)₃(g) → Sb(CH₃)₂* + CH₃*; crystal: GaAs; cover of the other sites: none)", "what_changes": "the face", "about": "These values are gathered from the members' own records, and the series may have further members that aren't given here. A pair of members is compared in the methods that have both. The methods disagree on it if two put it in opposite orders, each by more than any stated margin, and it's otherwise too close to tell if one is within that margin. Signs are counted likewise. A percentage is null where the mean size is within the margin. Agreement between methods doesn't show that they're right.", "quantities": [{"quantity": "the barrier from the lowest earlier minimum on the surface to the saddle, in eV", "methods_and_checks": ["Plane-wave PAW DFT on slabs in the DFT code, with no zero-point terms. A learned potential proposed the structures, r²SCAN+rVV10 converged them, and any other method is a single point on those. This sort of step missed our check against measurements. Against 3 measured activation energies of hydrides' and HCl's sticking on Si(001) and Ge(001), with zero-point terms added and the lowest of our mechanisms for each, r²SCAN+rVV10 was off by 0.33 eV on average (98% of their mean size), and too low in each. On the same structures the error was 0.26 eV (77%) in HSE06-D3(BJ), 0.21 eV (62%) in rev-vdW-DF2, 0.19 eV (57%) in RPBE. An apparent activation energy of sticking is only a rough measure of the saddle's energy from the gas. RPBE has no dispersion term, so can put a state that dispersion binds, as it does a large adsorbed molecule, far too high. The methods' agreement is therefore also counted without it."], "members": [{"member": "(001)-c(4×4)α, at the two atoms of one dimer (bare Ga and bare As)", "note": "Its own record lists a doubt. One of its states has partly filled levels, and so no true spin state. Its reaction energy is for the product in which Sb(CH₃)₂ goes to the As atom and CH₃ to the Ga atom, and its other values are for a path on which Sb(CH₃)₂ goes to the Ga atom and CH₃ to the As atom.", "r²SCAN+rVV10": 2.22, "HSE06-D3(BJ)": 2.59, "rev-vdW-DF2": 2.15, "RPBE": 2.15}, {"member": "(001)-c(4×4)β, at the two atoms of one dimer (bare As and bare As)", "note": "Its own record lists a doubt.", "r²SCAN+rVV10": 2.42, "HSE06-D3(BJ)": 2.64, "rev-vdW-DF2": 2.26, "RPBE": 2.3}, {"member": "(001)-β2(2×4), at the two atoms of one dimer (bare As and bare As)", "note": "Its own record lists a doubt. ", "r²SCAN+rVV10": 3.16, "HSE06-D3(BJ)": 3.34, "rev-vdW-DF2": 2.77, "RPBE": 2.86}, {"member": "(110), at two bonded surface atoms (bare Ga and bare As)", "note": "Its own record lists a doubt. In its lowest product a fragment is also bonded to a further atom of the surface, and other members may have missed such a form.", "r²SCAN+rVV10": 1.84, "HSE06-D3(BJ)": 1.95, "rev-vdW-DF2": 1.72, "RPBE": 1.74}, {"member": "(111)A-2×2, at two bonded surface atoms (bare Ga and bare As)", "note": "Its value was withheld."}, {"member": "(111)B-2×2, at two atoms of one trimer (bare As and bare As)", "note": "Its own record lists a doubt. ", "r²SCAN+rVV10": 2.46, "HSE06-D3(BJ)": 2.68, "rev-vdW-DF2": 2.32, "RPBE": 2.42}], "agreement": {"margin": 0.03, "all methods but RPBE": {"on_each_member's_sign": {"agree": 5, "disagree": 0}, "on_each_pair's_order": {"agree": 10, "disagree": 0}}, "all methods": {"on_each_member's_sign": {"agree": 5, "disagree": 0}, "on_each_pair's_order": {"agree": 10, "disagree": 0}}, "HSE06-D3(BJ) against r²SCAN+rVV10": {"on_each_member's_sign": {"agree": 5, "disagree": 0}, "on_each_pair's_order": {"agree": 10, "disagree": 0}, "mean_difference": 0.22, "mean_absolute_difference_as_percent_of_the_mean_size": 9.1, "mean_absolute_difference_in_changes_between_members_as_percent_of_their_mean_size": 19.4}, "rev-vdW-DF2 against r²SCAN+rVV10": {"on_each_member's_sign": {"agree": 5, "disagree": 0}, "on_each_pair's_order": {"agree": 10, "disagree": 0}, "mean_difference": -0.176, "mean_absolute_difference_as_percent_of_the_mean_size": 7.3, "mean_absolute_difference_in_changes_between_members_as_percent_of_their_mean_size": 23.6}, "RPBE against r²SCAN+rVV10": {"on_each_member's_sign": {"agree": 5, "disagree": 0}, "on_each_pair's_order": {"agree": 10, "disagree": 0}, "mean_difference": -0.126, "mean_absolute_difference_as_percent_of_the_mean_size": 5.2, "mean_absolute_difference_in_changes_between_members_as_percent_of_their_mean_size": 19.8}}}, {"quantity": "the largest rise on the whole way from the reactants to the products, any desorption included, in eV", "methods_and_checks": ["Plane-wave PAW DFT on slabs in the DFT code, with no zero-point terms. A learned potential proposed the structures, r²SCAN+rVV10 converged them, and any other method is a single point on those. This sort of step missed our check against measurements. Against 3 measured activation energies of hydrides' and HCl's sticking on Si(001) and Ge(001), with zero-point terms added and the lowest of our mechanisms for each, r²SCAN+rVV10 was off by 0.33 eV on average (98% of their mean size), and too low in each. On the same structures the error was 0.26 eV (77%) in HSE06-D3(BJ), 0.21 eV (62%) in rev-vdW-DF2, 0.19 eV (57%) in RPBE. An apparent activation energy of sticking is only a rough measure of the saddle's energy from the gas. RPBE has no dispersion term, so can put a state that dispersion binds, as it does a large adsorbed molecule, far too high. The methods' agreement is therefore also counted without it."], "members": [{"member": "(001)-c(4×4)α, at the two atoms of one dimer (bare Ga and bare As)", "note": "Its own record lists a doubt. One of its states has partly filled levels, and so no true spin state. Its reaction energy is for the product in which Sb(CH₃)₂ goes to the As atom and CH₃ to the Ga atom, and its other values are for a path on which Sb(CH₃)₂ goes to the Ga atom and CH₃ to the As atom.", "r²SCAN+rVV10": 2.22, "HSE06-D3(BJ)": 2.59, "rev-vdW-DF2": 2.15, "RPBE": 2.15}, {"member": "(001)-c(4×4)β, at the two atoms of one dimer (bare As and bare As)", "note": "Its own record lists a doubt.", "r²SCAN+rVV10": 2.42, "HSE06-D3(BJ)": 2.64, "rev-vdW-DF2": 2.26, "RPBE": 2.57}, {"member": "(001)-β2(2×4), at the two atoms of one dimer (bare As and bare As)", "note": "Its own record lists a doubt. ", "r²SCAN+rVV10": 3.16, "HSE06-D3(BJ)": 3.34, "rev-vdW-DF2": 2.77, "RPBE": 2.86}, {"member": "(110), at two bonded surface atoms (bare Ga and bare As)", "note": "Its own record lists a doubt. In its lowest product a fragment is also bonded to a further atom of the surface, and other members may have missed such a form.", "r²SCAN+rVV10": 1.84, "HSE06-D3(BJ)": 1.95, "rev-vdW-DF2": 1.72, "RPBE": 1.74}, {"member": "(111)A-2×2, at two bonded surface atoms (bare Ga and bare As)", "note": "Its value was withheld."}, {"member": "(111)B-2×2, at two atoms of one trimer (bare As and bare As)", "note": "Its own record lists a doubt. ", "r²SCAN+rVV10": 2.46, "HSE06-D3(BJ)": 2.68, "rev-vdW-DF2": 2.32, "RPBE": 2.69}], "agreement": {"margin": 0.03, "all methods but RPBE": {"on_each_member's_sign": {"agree": 5, "disagree": 0}, "on_each_pair's_order": {"agree": 10, "disagree": 0}}, "all methods": {"on_each_member's_sign": {"agree": 5, "disagree": 0}, "on_each_pair's_order": {"agree": 10, "disagree": 0}}, "HSE06-D3(BJ) against r²SCAN+rVV10": {"on_each_member's_sign": {"agree": 5, "disagree": 0}, "on_each_pair's_order": {"agree": 10, "disagree": 0}, "mean_difference": 0.22, "mean_absolute_difference_as_percent_of_the_mean_size": 9.1, "mean_absolute_difference_in_changes_between_members_as_percent_of_their_mean_size": 19.4}, "rev-vdW-DF2 against r²SCAN+rVV10": {"on_each_member's_sign": {"agree": 5, "disagree": 0}, "on_each_pair's_order": {"agree": 10, "disagree": 0}, "mean_difference": -0.176, "mean_absolute_difference_as_percent_of_the_mean_size": 7.3, "mean_absolute_difference_in_changes_between_members_as_percent_of_their_mean_size": 23.6}, "RPBE against r²SCAN+rVV10": {"on_each_member's_sign": {"agree": 5, "disagree": 0}, "on_each_pair's_order": {"agree": 10, "disagree": 0}, "mean_difference": -0.018, "mean_absolute_difference_as_percent_of_the_mean_size": 7.0, "mean_absolute_difference_in_changes_between_members_as_percent_of_their_mean_size": 45.5}}}, {"quantity": "the saddle's energy from the gas, in eV", "methods_and_checks": ["Plane-wave PAW DFT on slabs in the DFT code, with no zero-point terms. A learned potential proposed the structures, r²SCAN+rVV10 converged them, and any other method is a single point on those. This sort of step missed our check against measurements. Against 3 measured activation energies of hydrides' and HCl's sticking on Si(001) and Ge(001), with zero-point terms added and the lowest of our mechanisms for each, r²SCAN+rVV10 was off by 0.33 eV on average (98% of their mean size), and too low in each. On the same structures the error was 0.26 eV (77%) in HSE06-D3(BJ), 0.21 eV (62%) in rev-vdW-DF2, 0.19 eV (57%) in RPBE. An apparent activation energy of sticking is only a rough measure of the saddle's energy from the gas. RPBE has no dispersion term, so can put a state that dispersion binds, as it does a large adsorbed molecule, far too high. The methods' agreement is therefore also counted without it."], "members": [{"member": "(001)-c(4×4)α, at the two atoms of one dimer (bare Ga and bare As)", "note": "Its own record lists a doubt. One of its states has partly filled levels, and so no true spin state. Its reaction energy is for the product in which Sb(CH₃)₂ goes to the As atom and CH₃ to the Ga atom, and its other values are for a path on which Sb(CH₃)₂ goes to the Ga atom and CH₃ to the As atom.", "r²SCAN+rVV10": 1.03, "HSE06-D3(BJ)": 1.11, "rev-vdW-DF2": 1.19, "RPBE": 1.83}, {"member": "(001)-c(4×4)β, at the two atoms of one dimer (bare As and bare As)", "note": "Its own record lists a doubt.", "r²SCAN+rVV10": 1.8, "HSE06-D3(BJ)": 1.7, "rev-vdW-DF2": 1.71, "RPBE": 2.57}, {"member": "(001)-β2(2×4), at the two atoms of one dimer (bare As and bare As)", "note": "Its own record lists a doubt. ", "r²SCAN+rVV10": 1.95, "HSE06-D3(BJ)": 1.81, "rev-vdW-DF2": 1.78, "RPBE": 2.65}, {"member": "(110), at two bonded surface atoms (bare Ga and bare As)", "note": "Its own record lists a doubt. In its lowest product a fragment is also bonded to a further atom of the surface, and other members may have missed such a form.", "r²SCAN+rVV10": 0.7, "HSE06-D3(BJ)": 0.54, "rev-vdW-DF2": 0.81, "RPBE": 1.6}, {"member": "(111)A-2×2, at two bonded surface atoms (bare Ga and bare As)", "note": "Its value was withheld."}, {"member": "(111)B-2×2, at two atoms of one trimer (bare As and bare As)", "note": "Its own record lists a doubt. ", "r²SCAN+rVV10": 1.92, "HSE06-D3(BJ)": 1.85, "rev-vdW-DF2": 1.84, "RPBE": 2.69}], "agreement": {"margin": 0.03, "all methods but RPBE": {"on_each_member's_sign": {"agree": 5, "disagree": 0}, "on_each_pair's_order": {"agree": 9, "disagree": 0, "too_close_to_tell": 1}}, "all methods": {"on_each_member's_sign": {"agree": 5, "disagree": 0}, "on_each_pair's_order": {"agree": 9, "disagree": 0, "too_close_to_tell": 1}}, "HSE06-D3(BJ) against r²SCAN+rVV10": {"on_each_member's_sign": {"agree": 5, "disagree": 0}, "on_each_pair's_order": {"agree": 9, "disagree": 0, "too_close_to_tell": 1}, "mean_difference": -0.078, "mean_absolute_difference_as_percent_of_the_mean_size": 7.4, "mean_absolute_difference_in_changes_between_members_as_percent_of_their_mean_size": 16.2}, "rev-vdW-DF2 against r²SCAN+rVV10": {"on_each_member's_sign": {"agree": 5, "disagree": 0}, "on_each_pair's_order": {"agree": 9, "disagree": 0, "too_close_to_tell": 1}, "mean_difference": -0.014, "mean_absolute_difference_as_percent_of_the_mean_size": 8.2, "mean_absolute_difference_in_changes_between_members_as_percent_of_their_mean_size": 25.4}, "RPBE against r²SCAN+rVV10": {"on_each_member's_sign": {"agree": 5, "disagree": 0}, "on_each_pair's_order": {"agree": 9, "disagree": 0, "too_close_to_tell": 1}, "mean_difference": 0.788, "mean_absolute_difference_as_percent_of_the_mean_size": 53.2, "mean_absolute_difference_in_changes_between_members_as_percent_of_their_mean_size": 12.7}}}, {"quantity": "the adsorption energy, in eV", "methods_and_checks": ["Plane-wave PAW DFT on slabs in the DFT code, with no zero-point terms. A learned potential proposed the structures, r²SCAN+rVV10 converged them, and any other method is a single point on those. This sort of step missed our check against measurements. Against 3 measured activation energies of hydrides' and HCl's sticking on Si(001) and Ge(001), with zero-point terms added and the lowest of our mechanisms for each, r²SCAN+rVV10 was off by 0.33 eV on average (98% of their mean size), and too low in each. On the same structures the error was 0.26 eV (77%) in HSE06-D3(BJ), 0.21 eV (62%) in rev-vdW-DF2, 0.19 eV (57%) in RPBE. An apparent activation energy of sticking is only a rough measure of the saddle's energy from the gas. RPBE has no dispersion term, so can put a state that dispersion binds, as it does a large adsorbed molecule, far too high. The methods' agreement is therefore also counted without it."], "members": [{"member": "(001)-c(4×4)α, at the two atoms of one dimer (bare Ga and bare As)", "note": "Its own record lists a doubt. One of its states has partly filled levels, and so no true spin state. Its reaction energy is for the product in which Sb(CH₃)₂ goes to the As atom and CH₃ to the Ga atom, and its other values are for a path on which Sb(CH₃)₂ goes to the Ga atom and CH₃ to the As atom.", "r²SCAN+rVV10": -1.19, "HSE06-D3(BJ)": -1.47, "rev-vdW-DF2": -0.96, "RPBE": -0.32}, {"member": "(001)-c(4×4)β, at the two atoms of one dimer (bare As and bare As)", "note": "Its own record lists a doubt.", "r²SCAN+rVV10": -0.62, "HSE06-D3(BJ)": -0.94, "rev-vdW-DF2": -0.54, "RPBE": 0.3}, {"member": "(001)-β2(2×4), at the two atoms of one dimer (bare As and bare As)", "note": "Its own record lists a doubt. ", "r²SCAN+rVV10": -1.21, "HSE06-D3(BJ)": -1.54, "rev-vdW-DF2": -0.99, "RPBE": -0.21}, {"member": "(110), at two bonded surface atoms (bare Ga and bare As)", "note": "Its own record lists a doubt. In its lowest product a fragment is also bonded to a further atom of the surface, and other members may have missed such a form.", "r²SCAN+rVV10": -1.14, "HSE06-D3(BJ)": -1.41, "rev-vdW-DF2": -0.91, "RPBE": -0.13}, {"member": "(111)A-2×2, at two bonded surface atoms (bare Ga and bare As)", "note": "Its own record lists a doubt. Its reaction energy is for the product in which Sb(CH₃)₂ goes to the As atom and CH₃ to the Ga atom, and its other values are for a path on which Sb(CH₃)₂ goes to the Ga atom and CH₃ to the As atom.", "r²SCAN+rVV10": -0.81, "HSE06-D3(BJ)": -1.07, "rev-vdW-DF2": -0.65, "RPBE": -0.04}, {"member": "(111)B-2×2, at two atoms of one trimer (bare As and bare As)", "note": "Its own record lists a doubt. ", "r²SCAN+rVV10": -0.54, "HSE06-D3(BJ)": -0.83, "rev-vdW-DF2": -0.48, "RPBE": 0.27}], "agreement": {"margin": 0.03, "all methods but RPBE": {"on_each_member's_sign": {"agree": 6, "disagree": 0}, "on_each_pair's_order": {"agree": 14, "disagree": 0, "too_close_to_tell": 1}}, "all methods": {"on_each_member's_sign": {"agree": 4, "disagree": 2}, "on_each_pair's_order": {"agree": 13, "disagree": 1, "too_close_to_tell": 1}}, "HSE06-D3(BJ) against r²SCAN+rVV10": {"on_each_member's_sign": {"agree": 6, "disagree": 0}, "on_each_pair's_order": {"agree": 14, "disagree": 0, "too_close_to_tell": 1}, "mean_difference": -0.292, "mean_absolute_difference_as_percent_of_the_mean_size": 31.8, "mean_absolute_difference_in_changes_between_members_as_percent_of_their_mean_size": 9.5}, "rev-vdW-DF2 against r²SCAN+rVV10": {"on_each_member's_sign": {"agree": 6, "disagree": 0}, "on_each_pair's_order": {"agree": 14, "disagree": 0, "too_close_to_tell": 1}, "mean_difference": 0.163, "mean_absolute_difference_as_percent_of_the_mean_size": 17.8, "mean_absolute_difference_in_changes_between_members_as_percent_of_their_mean_size": 25.2}, "RPBE against r²SCAN+rVV10": {"on_each_member's_sign": {"agree": 4, "disagree": 2}, "on_each_pair's_order": {"agree": 13, "disagree": 0, "too_close_to_tell": 2}, "mean_difference": 0.897, "mean_absolute_difference_as_percent_of_the_mean_size": 97.6, "mean_absolute_difference_in_changes_between_members_as_percent_of_their_mean_size": 33.8}}}, {"quantity": "the reaction energy, in eV", "methods_and_checks": ["Plane-wave PAW DFT on slabs in the DFT code, with no zero-point terms. A learned potential proposed the structures, r²SCAN+rVV10 converged them, and any other method is a single point on those. This sort of step missed our check against measurements. Against 3 measured activation energies of hydrides' and HCl's sticking on Si(001) and Ge(001), with zero-point terms added and the lowest of our mechanisms for each, r²SCAN+rVV10 was off by 0.33 eV on average (98% of their mean size), and too low in each. On the same structures the error was 0.26 eV (77%) in HSE06-D3(BJ), 0.21 eV (62%) in rev-vdW-DF2, 0.19 eV (57%) in RPBE. An apparent activation energy of sticking is only a rough measure of the saddle's energy from the gas. RPBE has no dispersion term, so can put a state that dispersion binds, as it does a large adsorbed molecule, far too high. The methods' agreement is therefore also counted without it."], "members": [{"member": "(001)-c(4×4)α, at the two atoms of one dimer (bare Ga and bare As)", "note": "Its own record lists a doubt. One of its states has partly filled levels, and so no true spin state. Its reaction energy is for the product in which Sb(CH₃)₂ goes to the As atom and CH₃ to the Ga atom, and its other values are for a path on which Sb(CH₃)₂ goes to the Ga atom and CH₃ to the As atom.", "r²SCAN+rVV10": -1.22, "HSE06-D3(BJ)": -1.53, "rev-vdW-DF2": -1.02, "RPBE": -0.27}, {"member": "(001)-c(4×4)β, at the two atoms of one dimer (bare As and bare As)", "note": "Its own record lists a doubt.", "r²SCAN+rVV10": -0.82, "HSE06-D3(BJ)": -1.19, "rev-vdW-DF2": -0.66, "RPBE": 0.28}, {"member": "(001)-β2(2×4), at the two atoms of one dimer (bare As and bare As)", "note": "Its own record lists a doubt. ", "r²SCAN+rVV10": -0.52, "HSE06-D3(BJ)": -0.81, "rev-vdW-DF2": -0.36, "RPBE": 0.58}, {"member": "(110), at two bonded surface atoms (bare Ga and bare As)", "note": "Its own record lists a doubt. In its lowest product a fragment is also bonded to a further atom of the surface, and other members may have missed such a form.", "r²SCAN+rVV10": -1.46, "HSE06-D3(BJ)": -1.81, "rev-vdW-DF2": -1.23, "RPBE": -0.26}, {"member": "(111)A-2×2, at two bonded surface atoms (bare Ga and bare As)", "note": "Its own record lists a doubt. Its reaction energy is for the product in which Sb(CH₃)₂ goes to the As atom and CH₃ to the Ga atom, and its other values are for a path on which Sb(CH₃)₂ goes to the Ga atom and CH₃ to the As atom.", "r²SCAN+rVV10": -0.45, "HSE06-D3(BJ)": -0.72, "rev-vdW-DF2": -0.25, "RPBE": 0.67}, {"member": "(111)B-2×2, at two atoms of one trimer (bare As and bare As)", "note": "Its own record lists a doubt. ", "r²SCAN+rVV10": -0.6, "HSE06-D3(BJ)": -0.97, "rev-vdW-DF2": -0.51, "RPBE": 0.41}], "agreement": {"margin": 0.03, "all methods but RPBE": {"on_each_member's_sign": {"agree": 6, "disagree": 0}, "on_each_pair's_order": {"agree": 15, "disagree": 0}}, "all methods": {"on_each_member's_sign": {"agree": 2, "disagree": 4}, "on_each_pair's_order": {"agree": 14, "disagree": 0, "too_close_to_tell": 1}}, "HSE06-D3(BJ) against r²SCAN+rVV10": {"on_each_member's_sign": {"agree": 6, "disagree": 0}, "on_each_pair's_order": {"agree": 15, "disagree": 0}, "mean_difference": -0.327, "mean_absolute_difference_as_percent_of_the_mean_size": 38.7, "mean_absolute_difference_in_changes_between_members_as_percent_of_their_mean_size": 10.6}, "rev-vdW-DF2 against r²SCAN+rVV10": {"on_each_member's_sign": {"agree": 6, "disagree": 0}, "on_each_pair's_order": {"agree": 15, "disagree": 0}, "mean_difference": 0.173, "mean_absolute_difference_as_percent_of_the_mean_size": 20.5, "mean_absolute_difference_in_changes_between_members_as_percent_of_their_mean_size": 11.7}, "RPBE against r²SCAN+rVV10": {"on_each_member's_sign": {"agree": 2, "disagree": 4}, "on_each_pair's_order": {"agree": 14, "disagree": 0, "too_close_to_tell": 1}, "mean_difference": 1.08, "mean_absolute_difference_as_percent_of_the_mean_size": 127.8, "mean_absolute_difference_in_changes_between_members_as_percent_of_their_mean_size": 21.4}}}]}